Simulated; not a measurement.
{"formula": "La3Ir2", "space_group": "R-3c", "property": "electric field gradients and quadrupole couplings", "method": {"name": "r²SCAN", "program": "dft", "known_error": "These runs use's own PAW data, which differ from the ground state's."}, "notes": ["The gradients are for atoms at rest. Vzz is the tensor's principal value of largest size. A coupling is the size of eQVzz/h, for the isotope's tabulated quadrupole moment Q (Stone, IAEA, INDC(NDS)-0833, 2021).", "Spin–orbit coupling is left out, which can move the gradients at and beside Ir. In our tests it moved some heavy elements' by next to nothing, and Bi's in Bi₂Se₃ by over half."], "caution": "Some of these results are doubtful; see the notes after them.", "values": {"sites": {"La": {"Vzz_1e21_V_per_m2": 8.12, "asymmetry": 0.53, "isotope": "139La", "quadrupole_coupling_size_MHz": 40.4, "highest_NQR_line_MHz": 8.41}, "Ir": {"Vzz_1e21_V_per_m2": -11.2, "asymmetry": 0.0, "Vzz_axis": "along c", "isotope": "191Ir", "quadrupole_coupling_size_MHz": 221, "highest_NQR_line_MHz": 110}}}, "structure": {"cell": {"a": 7.246, "c": 19.797}, "sites": [["La", "18e", 0.3298, 0, 0.25], ["Ir", "12c", 0, 0, 0.166]], "relaxed_in": "r²SCAN", "starting_structure": "a calculated one from the Alexandria database"}, "ground_state": {"method": "r²SCAN", "program": "dft", "energy_above_hull_meV_per_atom": 16, "magnetic_order": "none"}, "notes_on_the_results": {"notes": ["By Löwdin's projections in the DFT code, Ir's d orbitals hold 8.15 electrons, and dxy + dx²−y² − (dxz + dyz)/2 − dz² is +0.04, with z along the axis of Vzz. These counts move charge from anions to cations, so they compare only between sites with like neighbours, and to about 0.03 electron. A positive imbalance makes Vzz more positive, but uneven p orbitals, which aren't counted, often outweigh it.", "The gradient at Ir is less sure than the known error says.", "At La, a coarser mesh of k-points may change the gradient by up to a quarter, or by 0.04 × 10²¹ V/m² where it is small.", "The remaining notes are on the crystal's structure and ground state.", "Another structure of this formula, one from the Materials Project in space group R-3, lies 5 meV per atom below the crystal."]}, "run_times": {"this_property": ["r²SCAN single point with electric field gradients (10 atoms, 12×12×12 k-mesh): 5.9 min on 4 vCPUs (Intel Xeon).", "r²SCAN single point with electric field gradients on a coarser k-mesh as a check (10 atoms, 9×9×9 k-mesh): 2.8 min on 4 vCPUs (Intel Xeon).", "r²SCAN single point (10 atoms, 7×7×7 k-mesh): 25 s on 4 vCPUs (AMD EPYC).", "Together these used 36 vCPU-minutes."]}}